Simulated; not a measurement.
{"material": "amorphous Hf₆₂Sc₂₄Al₁₄ oxide", "family": "amorphous high-κ oxides", "design": {"base": "Hf", "second": "Al", "second_percent": 14, "third": "Sc", "third_percent": 24, "fourth": null, "fourth_percent": 0, "nitrogen": 0}, "nominal_atomic_percent": {"Al": 4.98, "Hf": 22.06, "O": 64.41, "Sc": 8.54}, "method": "The learned potential PET-MAD-S 1.6 cooled 6 melts of about 101 atoms (starting temperature 4200 to 4500 K) at 93 to 98 K/ps, with its pressure corrected to DFT's, to 45% of their starting temperature, and then to 300 K in a few ps. r²SCAN+rVV10 then relaxed each glass's atoms and volume at 0 K. Springs kept the hot anions from pairing. So fast a quench leaves more disorder than a real glass has, and the composition may really crystallise or unmix. VASP then calculated the cells in r²SCAN+rVV10 at one k-point, without spin. A cell counts as relaxed if no force is over 0.15 eV/Å. A learned potential proposes how the ions follow a strain or a field, and directions in which it slides are pinned. That can leave one cell's modulus a fifth too high. The moduli are Voigt's averages, an upper bound. Neighbours are counted within 1.32 times the cation's usual distance to its three nearest anions, and their means are over the cations. The mean bond length averages each kind of bond's median. The formation energy is from the elements' crystals and molecules, whose runs had their own cutoff and k-meshes, with no correction. The electrons' responses are plain r²SCAN's. The spectrum is of independent electrons on a finer mesh, with the empty bands raised by HSE06's shift. Tauc's line is fitted where α is 30,000 to 200,000 per cm, and no gap is given where it ends well below the cells' lowest transitions. The index is at 633 nm, from ε∞ in a finite field, with that spectrum's dispersion.", "check_against_measurements": {"summary": "Against measurements on dense films and bulk glasses of oxides and oxynitrides, this method's mean error, and its root-mean-square error in a change, were: density 1% low and 5% (45 cases); Young's modulus 18% low and 21% (29 cases); index 1% high and 3% (34 cases); dielectric constant κ 3% low and 37% (76 cases); Tauc gap 13% low and 23% (31 cases, and 1 with no value). Over amorphous materials of all sorts, they were 1% high and 2% for 50 bond lengths, and 1% high and 13% for 53 coordination numbers. No formation energy or thermal conductivity was compared.", "properties": {"density": {"bar": "met", "least_change_taken_as_resolved": "12%"}, "Young's modulus": {"bar": "missed, with an error in a change of 21% (23% among films), against a bar of 11% and 64% for predicting no change", "least_change_taken_as_resolved": "26%"}, "refractive index": {"bar": "missed, with an error in a change of 4.1% among films, against a bar of 3.5% and 19% for predicting no change", "least_change_taken_as_resolved": "7%"}, "dielectric constant κ": {"bar": "missed, with an error in a change of 37% (45% among films), against a bar of 15% and 90% for predicting no change", "least_change_taken_as_resolved": "57%"}, "Tauc gap": {"bar": "missed, with an error in a change of 23%, against a bar of 9% and 39% for predicting no change", "least_change_taken_as_resolved": "26%"}, "mean bond length": {"bar": "missed, with an error in a change of 2.7% among films, against a bar of 2% and 22% for predicting no change", "least_change_taken_as_resolved": "4%"}, "mean coordination number": {"bar": "missed, with an error in a change of 13% (15% among films), against a bar of 10% and 69% for predicting no change", "least_change_taken_as_resolved": "17%"}}}, "density_g_per_cm3": {"mean": 7.533, "standard_error": 0.082, "cells": 6}, "youngs_modulus_gpa": {"mean": 143.921, "standard_error": 3.17, "cells": 6}, "refractive_index": {"mean": 2.049, "standard_error": 0.011, "cells": 4}, "static_dielectric_constant": {"mean": 17.699, "standard_error": 0.909, "cells": 4}, "tauc_gap_ev": {"mean": 5.51, "standard_error": 0.054, "cells": 4}, "mean_coordination": {"mean": 6.033, "standard_error": 0.06, "cells": 6}, "mean_bond_length_angstrom": {"mean": 2.075, "standard_error": 0.005, "cells": 6}, "formation_energy_ev_per_atom": {"mean": -3.677, "standard_error": 0.006, "cells": 6}, "reuss_lower_bound_on_youngs_modulus_gpa": 125.315, "neighbours": {"Al": {"O": {"number": 4.633, "median_distance_angstrom": 1.802}}, "Hf": {"O": {"number": 6.398, "median_distance_angstrom": 2.104}}, "O": {"Al": {"number": 0.357, "median_distance_angstrom": 1.802}, "Hf": {"number": 2.188, "median_distance_angstrom": 2.104}, "Sc": {"number": 0.789, "median_distance_angstrom": 2.117}}, "Sc": {"O": {"number": 5.904, "median_distance_angstrom": 2.117}}}, "spectrum": {"note": "Near and below the gap it includes the defect states that so fast a quench leaves.", "photon_energy_ev": [4.5, 5.0, 5.5, 6.0, 6.5, 7.0, 7.5, 8.0, 8.5], "epsilon_2": [0.0, 0.0, 0.029, 0.341, 1.23, 2.665, 3.972, 4.842, 5.167]}, "notes_on_the_results": {"remarks": ["HSE06's highest filled and lowest empty levels at Γ, which may be a defect's, lie 5.19, 5.50, 5.55, 5.19 eV apart in the cells. It puts the six levels on each side of the gap 1.19 eV further apart, on average, than r²SCAN does.", "Tauc's line is fitted to the cells' mean r²SCAN spectrum of independent electrons, raised by that much, where α is 30,000 to 200,000 cm⁻¹. α first reaches 10,000 cm⁻¹ at 5.70 eV and 100,000 cm⁻¹ at 6.35 eV.", "The cells' own indices are 2.067, 2.059, 2.015, 2.053, and those cells' mean density is 7.593 g/cm³."]}, "run_times": ["melt and quench on the learned potential PET-MAD-S 1.6 (with VASP's single points, to correct its pressure), 6 runs (96 to 104 atoms): 7,097 to 10,346 s each on 4 vCPUs (AMD EPYC).", "r²SCAN+rVV10 relaxation in VASP, 6 runs (96 to 104 atoms): 332 to 1,510 s each on 16 vCPUs (AMD EPYC, Intel Xeon).", "r²SCAN response to a field in VASP, 4 runs (96 to 104 atoms): 1,127 to 2,661 s each on 16 vCPUs (AMD EPYC, Intel Xeon).", "r²SCAN+rVV10 force constants in VASP, 4 runs (96 to 104 atoms): 804 to 1,437 s each on 16 vCPUs (AMD EPYC, Intel Xeon).", "r²SCAN+rVV10 elastic constants in VASP, 6 runs (96 to 104 atoms): 937 to 1,968 s each on 16 vCPUs (AMD EPYC).", "HSE06 levels in VASP, 4 runs (96 to 104 atoms): 311 to 473 s each on 16 vCPUs (AMD EPYC, Intel Xeon).", "r²SCAN optical spectrum in VASP, 4 runs (96 to 104 atoms): 871 to 1,238 s each on 16 vCPUs (AMD EPYC, Intel Xeon)."]}